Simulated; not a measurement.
{"formula": "Tl2PbNpF8", "space_group": "I-4m2", "property": "electric field gradients and quadrupole couplings", "method": {"name": "r²SCAN+U (U = 1 eV on Np)", "program": "dft", "known_error": "In our tests on 74 crystals, none a known magnet or with a U, 83 quadrupole couplings lay typically 10% from the measured ones, but small ones can be far off, and in four salts with nearly degenerate d orbitals Fe's Mössbauer splittings were mostly 1.6 to 3 times too large."}, "notes": ["The gradients are for atoms at rest. Vzz is the tensor's principal value of largest size. A site's number counts its element's sites in the structure's order.", "Spin–orbit coupling is left out, which can move the gradients at and beside Tl, Pb and Np. In our tests it moved some heavy elements' by next to nothing, and Bi's in Bi₂Se₃ by over half.", "We haven't compared a gradient at Tl1, Tl2 and Pb with measurement, so the known error doesn't cover it.", "The gradients are those of the magnetic state, whose order, uneven filling of the orbitals or slight distortion can give a site a gradient or an asymmetry that the structure's symmetry forbids. Where it makes a site's atoms differ, the largest is given.", "The remaining notes are on the crystal's structure and ground state.", "The ground state's moments on neptunium are the spins alone, without the orbital moments that spin–orbit coupling brings. The real moments on neptunium, and their order, may be quite different, or they may vanish.", "With spin–orbit coupling a gap in r²SCAN+U is usually too narrow, so it needn't be nearer the real one than the gap without.", "r²SCAN+U can choose the wrong magnetic order, or give one to a crystal that really has none."], "caution": "The crystal's structure or ground state is in some doubt; see the notes after the results.", "values": {"sites": {"Tl1": {"Vzz_1e21_V_per_m2": 1.99, "asymmetry": 0.0}, "Tl2": {"Vzz_1e21_V_per_m2": 7.05, "asymmetry": 0.0}, "Pb": {"Vzz_1e21_V_per_m2": -0.74, "asymmetry": 0.0}, "Np": {"Vzz_1e21_V_per_m2": null}, "F": {"Vzz_1e21_V_per_m2": 4.34, "asymmetry": 0.19, "Vzz_axis": "at 16° to its shortest bond (to Np)"}}}, "structure": {"cell": {"a": 6.166, "c": 11.383}, "sites": [["Tl", "2a", 0, 0, 0], ["Tl", "2c", 0, 0.5, 0.25], ["Pb", "2b", 0, 0, 0.5], ["Np", "2d", 0, 0.5, 0.75], ["F", "16j", 0.2033, 0.2747, 0.6337]], "relaxed_in": "r²SCAN+U (U = 1 eV on Np)", "starting_structure": "a calculated one from the Alexandria database"}, "ground_state": {"method": "r²SCAN+U", "program": "dft", "energy_above_hull_meV_per_atom": 20, "magnetic_order": "ferromagnetic", "kind_of_order_is_decided_in_this_method": false}, "notes_on_the_results": {"notes": ["In 10²¹ V/m², Vzz comes out as under 0.005 in size at Np. That isn't given as a value, since the f shell may be partly filled, and this calculation can't be relied on for which of its orbitals are filled.", "By Löwdin's projections, F's p orbital along the axis of Vzz holds 1.82 electrons, and the two across it 1.88 each on average. These counts move charge from anions to cations, so they compare only between sites with like neighbours, and to about 0.03 electron. In our tests an imbalance of under 0.2 electron followed the gradient poorly.", "The remaining notes are on the crystal's structure and ground state.", "The magnetic order is undecided, since the lowest states are too close to rank with confidence.", "The gap depends on the order: in r²SCAN+U and on the same k-points, another state, with opposed spins and no net moment, has a gap that is 0.17 eV wider.", "The electrons with a U may settle in several states, and this is the lowest that a search found in this cell."]}, "run_times": {"this_property": ["r²SCAN+U single point with electric field gradients (12 atoms, 200 k-points, spin-polarised): 1.7 min on 4 vCPUs (Intel Xeon).", "r²SCAN+U single point (12 atoms, 200 k-points, spin-polarised): 92 s on 4 vCPUs (Intel Xeon).", "Together these used 13 vCPU-minutes."]}}